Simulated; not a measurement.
{"formula": "Ba6Ca2Ru3TaO18", "space_group": "Cm", "property": "surface energy and band edges", "of": {"face": "(1 0 0)", "terminations": ["BaCa0.5 (out of Ba2Ca2), with O at 0.17 Å and 2 O at 0.73 Å beneath it as cut", "BaCa1.5 (out of Ba2Ca2), with O at 0.18 Å, 2 O at 0.77 Å, 2 O at 1.07 Å and Ba2Ru2O at 1.67 Å beneath it as cut"]}, "method": {"name": "r²SCAN on a slab", "program": "dft"}, "notes": ["The cut shares one plane's atoms unevenly between the two sides, and a face that ends in a whole plane can have very different values.", "The cut breaks 23.0 Ba–O (2.71 to 3.27 Å) and 6.9 Ca–O (2.24 to 2.27 Å) bonds per nm², for the two new faces together.", "The slab's two sides differ, so its energy and stress are their means, and any pair of numbers is in the order of the terminations.", "The slab is bare and stoichiometric. A learned potential (PET-OMat) chose its cut.", "The values leave out spin–orbit coupling.", "The remaining notes are on the crystal's structure and ground state.", "The magnetic orders were compared without spin–orbit coupling, which is strong on Ru, and can change which is lowest.", "r²SCAN can choose the wrong magnetic order, or give one to a crystal that really has none."], "caution": "Some of these results are doubtful; see the notes after them.", "structure": {"cell": {"a": 10.288, "b": 5.931, "c": 14.692, "beta": 91.18}, "sites": [["Ba", "2a", 0, 0, 0], ["Ba", "2a", 0.0059, 0, 0.6961], ["Ba", "2a", 0.3299, 0, 0.5013], ["Ba", "2a", 0.3372, 0, 0.1903], ["Ba", "2a", 0.6626, 0, 0.3378], ["Ba", "2a", 0.6723, 0, 0.8434], ["Ca", "2a", 0.6689, 0, 0.0904], ["Ca", "2a", 0.6687, 0, 0.5929], ["Ru", "2a", 0.0071, 0, 0.2463], ["Ru", "2a", 0.3301, 0, 0.9331], ["Ru", "2a", 0.3441, 0, 0.7501], ["Ta", "2a", 0.9926, 0, 0.4369], ["O", "2a", 0.1484, 0, 0.3483], ["O", "2a", 0.1878, 0, 0.8324], ["O", "2a", 0.4775, 0, 0.0105], ["O", "2a", 0.5065, 0, 0.6928], ["O", "2a", 0.8231, 0, 0.486], ["O", "2a", 0.861, 0, 0.1671], ["O", "4b", 0.0615, 0.2399, 0.5073], ["O", "4b", 0.0932, 0.2325, 0.1833], ["O", "4b", 0.2448, 0.2333, 0.9951], ["O", "4b", 0.2745, 0.2317, 0.6755], ["O", "4b", 0.4115, 0.2257, 0.8453], ["O", "4b", 0.4261, 0.2756, 0.3328]], "relaxed_in": "r²SCAN", "starting_structure": "a calculated one from the Materials Project", "slab": {"atoms": 180, "thickness_A": 15.4, "surface_cell": {"a": 5.93, "b": 29.38, "gamma": 90.0}}}, "values": {"mean_surface_energy_J_per_m2": null, "ionisation_energy_eV": null, "electron_affinity_eV": null}, "ground_state": {"method": "r²SCAN", "program": "dft", "energy_above_hull_meV_per_atom": 10, "magnetic_order": "antiferromagnetic"}, "notes_on_the_results": {"notes": ["As cut, the slab has an electric field inside, from a polar cut or from charge that passes between its sides, and it wasn't relaxed. Another termination of this face needn't have one. Such a field tilts a slab's levels, and makes its energy depend on its thickness. So its figures are unreliable, and none is given as a value.", "The remaining notes are on the crystal's structure and ground state.", "The crystal's relaxation began in space group P3m1 with 30 atoms in the primitive cell, and didn't keep that symmetry.", "Without a U, the gap in r²SCAN of a compound with moments on an open d shell can be several times too narrow."], "on_the_method": {"known_error": "None applies, since it gives no value."}}, "run_times": {"this_property": ["The learned potential PET-OMat, first guess at the structure, which DFT may not use (60 atoms): 24 s on 4 vCPUs (AMD EPYC).", "The learned potential PET-OMat, screening and relaxations of candidate slabs, 9 runs: from 10 s (at most 96 atoms) to 20 min (at most 200 atoms, 11 faces) on 16 vCPUs (AMD EPYC), summing to 38 min.", "r²SCAN single point, 16 runs (spin-polarised): from 32 min (180 atoms, 8 k-points, cell with vacuum) to 5.0 h (180 atoms, 40 k-points, cell with vacuum) on 32 vCPUs, summing to 22 h.", "r²SCAN single point, 11 runs (spin-polarised): from 2.5 min (60 atoms, 20 k-points) to 39 min (120 atoms, 8 k-points, cell with vacuum) on 16 vCPUs, summing to 2.0 h.", "r²SCAN single point, out of memory (300 atoms, 20 k-points, spin-polarised, cell with vacuum): 13 s on 16 vCPUs (AMD EPYC).", "r²SCAN single point, out of memory (300 atoms, 4 k-points, spin-polarised, cell with vacuum): 5 s on 32 vCPUs (Intel Xeon).", "r²SCAN single point, with its SCF unconverged, 2 runs (300 atoms, 4 k-points, spin-polarised, cell with vacuum): 2.3 to 3.7 h each on 32 vCPUs (Intel Xeon).", "r²SCAN single point, with its SCF unconverged (120 atoms, 8 k-points, spin-polarised, cell with vacuum): 2.2 h on 16 vCPUs (Intel Xeon).", "r²SCAN relaxation in a fixed cell, 4 runs (spin-polarised, cell with vacuum): from 11 min (60 atoms, 6 k-points, 8 steps) to 3.7 h (120 atoms, 12 k-points, 9 steps) on 16 vCPUs, summing to 4.4 h.", "r²SCAN relaxation in a fixed cell, 2 runs (120 atoms, 28 k-points, spin-polarised, cell with vacuum): 47 min (3 steps) and 98 min (10 steps) on 32 vCPUs (AMD EPYC).", "r²SCAN single point with band energies, 2 runs (120 atoms, 60 k-points, bands at 18 k-points, spin-polarised, cell with vacuum): 46 to 87 min each on 32 vCPUs.", "r²SCAN single point with band energies (60 atoms, 10 k-points, bands at 1 k-point, spin-polarised): 1.7 min on 16 vCPUs (AMD EPYC).", "HSE06 single point with band energies (60 atoms, 6 k-points, bands at 4 k-points, spin-polarised): 21 min on 32 vCPUs (AMD EPYC).", "HSE06 single point, 2 runs (60 atoms, 8 k-points, spin-polarised, cell with vacuum): 46 to 78 min each on 32 vCPUs (AMD EPYC).", "Together these used 1273 vCPU-hours.", "These runs were for 8 cuts of its faces together."]}}